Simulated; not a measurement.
{"formula": "Mn2VAl", "space_group": "Fm-3m", "property": "optical response and colour of a metal", "method": {"name": "r²SCAN", "program": "dft", "known_error": "In our tests on 21 metals, its reflectance near 633 nm missed the measured one by 4 percentage points in the median, but by 19 to 28 in copper, TiN and AuAl₂, and in an earlier test by 38 in VN."}, "notes": ["The spectrum is that of independent particles, without local fields or spin–orbit coupling. The free electrons' damping isn't calculated, but taken as 0.1 eV. The transitions between bands are smeared by 0.1 eV, and their lifetimes, which would smooth peaks and dips, are left out.", "A reflectance is a flat surface's at normal incidence, and the colour is that of its mirror reflection in daylight. They and ε are means over polarisations. The film is free-standing and has that mean ε, and the sunlight is AM1.5G. The sphere is far smaller than the wavelength, and a value for a range is a mean over photon energy. The dip is the lowest clear local minimum from 390 to 750 nm, and its place is only rough.", "These are the figures of the magnetic order that is given, and can change much with that order. The plasma energy and colour can be far off if the moments are false.", "The lowest plasmon is taken as the first energy at which ε₁ rises through zero with an ε₂ under 2, or under 5 if that zero is sharp. The strongest peak of energy loss can lie far higher. Over 8 eV ε₁ often grazes zero, so the plasmon can be many eV wide, and another zero could have counted. Its energy hasn't been tested against measurement.", "The remaining notes are on the crystal's structure and ground state.", "r²SCAN can give a metal moments that are too large, or that the real one lacks, and can choose the wrong order.", "r²SCAN's large moments on Mn made several metals' volumes over 5% too large in our tests."], "structure": {"cell": {"a": 6.055}, "sites": [["Mn", "8c", 0.25, 0.25, 0.25], ["V", "4a", 0, 0, 0], ["Al", "4b", 0.5, 0.5, 0.5]], "relaxed_in": "r²SCAN", "starting_structure": "a calculated one from the Materials Project"}, "values": {"unscreened_plasma_energy_of_free_electrons_eV": 4.25, "lowest_plasmon_eV": 16.09, "interband_onset_eV": null, "reflectance_percent": {"450 nm": 52, "550 nm": 47, "633 nm": 45, "650 nm": 46}, "permittivity_at_633_nm": {"ε1": 5.1, "ε2": 15}, "dip_in_reflectance": {"wavelength_nm": 580, "reflectance_percent": 43}, "interband_ε2": {"0.5 eV": 19, "0.75 eV": 16, "1 eV": 15, "1.25 eV": 21, "1.5 eV": 25, "2 eV": 15, "3 eV": 16, "5 eV": 8.1}, "colour_CIELAB": {"L*": 74, "a*": -2, "b*": -5, "C*": 6}, "sunlight_absorbed_by_an_opaque_piece_percent": 48, "daylight_through_a_10_nm_film_percent": 25, "absorption_of_a_small_sphere_in_water_um2_per_um3": {"400 to 700 nm": 12, "700 to 1350 nm": 5.6}, "mean_interband_ε2_from_800_to_2500_nm": 19}, "ground_state": {"method": "r²SCAN", "program": "dft", "energy_above_hull_meV_per_atom": 0, "magnetic_order": "ferrimagnetic"}, "notes_on_the_results": {"notes": ["The mean ε₁ first rises through zero at 0.94 eV, but with an ε₂ of 18 that is too damped to count as a plasmon. The lowest zero that is sharp, or has little loss, is the plasmon at 16.09 eV.", "Up to 8 eV, the mean ε₂ of the transitions between bands has local peaks of 26 at 1.4 eV and 21 at 2.4 eV. It is already over 1 at 0.3 eV, the lowest energy that is looked at, so no onset is given. A clear window, in which it stays under 1 just above the plasmon, is looked for only where the plasmon lies under 5 eV.", "Between 0.5 and 5 eV, a small sphere of it in water absorbs with its most prominent peak at 1.97 eV, where its cross-section for each volume is 10 μm² per μm³ and ε is 5.3 + 15i. By 5 eV that cross-section has risen further, to 66. The sphere's plasmon needs ε₁ near −3.5 and a small ε₂."]}, "run_times": {"this_property": ["r²SCAN single point with independent-particle optics (4 atoms, 16×16×16 k-mesh, 33 empty bands, spin-polarised): 80 s on 4 vCPUs (AMD EPYC)."]}}